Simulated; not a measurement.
{"formula": "Rb2PaNpO6", "space_group": "P4/mmm", "property": "refractive index and optical absorption", "method": {"name": "r²SCAN by independent particles, moved to HSE06's gap, without excitons, local fields, phonons or spin–orbit coupling", "program": "dft", "known_error": "In our test on PbTe, whose gap spin–orbit coupling nearly closes, this method falsely made it a solar cell of 28% efficiency."}, "notes": ["Spin–orbit coupling, which is left out, splits a partly filled f shell, and may change the gap and this spectrum markedly.", "The onsets share the error of HSE06's gap. We have no test on such magnets, and in our tests on four magnetic dioxides of actinides HSE06 missed the measured gap by 0.3 eV on average.", "The remaining notes are on the crystal's structure and ground state.", "Few compounds of Pa have been made, so a missing competing phase is likelier than usual.", "A partly filled 5f shell has several states in r²SCAN, and a calculation can end in one that is up to 0.1 eV per atom above the lowest, with another gap and another ranking of the magnetic orders.", "The ground state's moments on neptunium are the spins alone, without the orbital moments that spin–orbit coupling brings. The real moments on neptunium, and their order, may be quite different, or they may vanish.", "r²SCAN puts the filled 5f levels of neptunium too high and the empty ones too low, so the real gap may be much wider than r²SCAN's, as it was by 1.5 to 2 eV in our tests of three dioxides.", "With spin–orbit coupling a gap in r²SCAN is usually too narrow, so it needn't be nearer the real one than the gap without.", "r²SCAN can choose the wrong magnetic order, or give one to a crystal that really has none."], "caution": "Some of these results are doubtful; see the notes after them.", "structure": {"cell": {"a": 4.349, "c": 8.661}, "sites": [["Rb", "2g", 0, 0, 0.2574], ["Pa", "1c", 0.5, 0.5, 0], ["Np", "1d", 0.5, 0.5, 0.5], ["O", "2e", 0, 0.5, 0.5], ["O", "2f", 0, 0.5, 0], ["O", "2h", 0.5, 0.5, 0.2543]], "relaxed_in": "r²SCAN", "starting_structure": "a calculated one from the Alexandria database"}, "values": {"refractive_index_at_long_wavelengths": 1.99, "electronic_permittivity": 3.95, "refractive_index_at_589_nm": 2.03, "birefringence_at_long_wavelengths": 0.004, "birefringence_at_589_nm": 0.002, "abbe_number": 31, "onset_of_direct_absorption_at_1_per_μm_eV": 3.39, "onset_above_band_gap_eV": 0.42, "onset_of_direct_absorption_at_10_per_μm_eV": 4.57, "direct_absorption_at_589_nm_per_μm": 0, "efficiency_of_an_ideal_solar_cell_0.5_μm_thick_by_direct_absorption_percent": 0.5}, "ground_state": {"method": "r²SCAN", "program": "dft", "energy_above_hull_meV_per_atom": 44, "magnetic_order": "antiferromagnetic"}, "notes_on_the_results": {"notes": ["Spin–orbit coupling takes much of r²SCAN's gap, so this spectrum, which lacks it, may be far from the real one.", "Every transition is moved up by 2.25 eV, which makes the least direct gap 3.03 eV, as in HSE06. The band gap in HSE06 is 2.97 eV, and without phonons nothing is absorbed between the two.", "The transition across r²SCAN's least direct gap is forbidden or nearly so: its Kane energy 2|p|²/m is under 0.01 eV. The first transition at that point whose mean Kane energy is 1 eV or more lies 1.88 eV higher.", "Direct absorption that is under 1 per μm, but can still matter in a thick piece, begins at the least direct gap of 3.03 eV.", "Some polarisation reaches 1 per μm at 3.38 eV, and each has done so by 3.93 eV. But they don't all reach it at once until 4.54 eV. By axis, it is first reached at 3.38 eV across c and 3.92 eV along c.", "Up to 10 eV, the mean ε₂, smoothed by 0.1 eV, has peaks of 1.3 at 5.0 eV and 5.7 at 8.5 eV.", "Sunlight (AM1.5G) offers 2.1 mA/cm² above the band gap of 2.97 eV, of which a film 500 nm thick on a mirror, with no reflection at its front, absorbs 0.2 by direct transitions. With only the radiative loss of a perfect absorber with that gap, a film's efficiency would be 0.5%. That is as uncertain as the absorption near the edge.", "The shift exceeds the gap that it corrects, so the strength of the absorption near the edge is uncertain. Where that absorption is strong, the index is uncertain too, even at long wavelengths. In a magnet one shift for all transitions is crude, and those within an ion's own shell, which colour many such crystals, are missing. With Pa and Np, spin–orbit coupling could lower the edge by anything from almost nothing to about 1.2 eV, and no value from this spectrum is corrected for that. If p, d or f levels of Pa and Np form a band edge, spin–orbit coupling mixes them, which can brighten a weak or forbidden transition, though not one that parity forbids, and can shrink the spread between polarisations. r²SCAN misplaces the f levels of Pa and Np, so the transitions from or to them are unreliable."]}, "run_times": {"this_property": ["HSE06 single point with band energies, 2 runs (20 atoms, 32 k-points, bands at 3 k-points, spin-polarised): 3.6 to 4.5 min each on 16 vCPUs (Intel Xeon).", "PBEsol+U single point, 2 runs (20 atoms, 9 k-points, spin-polarised): 8 to 9 s each on 4 vCPUs (AMD EPYC).", "PBEsol+U search for the lowest filling of the orbitals (20 atoms, 9 k-points, spin-polarised, light settings): 32 s on 4 vCPUs (AMD EPYC).", "r²SCAN single point with independent-particle optics, 2 runs (20 atoms, 256 k-points, spin-polarised): 70 s (1 k-point for the optics, 75 empty bands) and 15 min (115 empty bands, k·p interpolation between the k-points) on 16 vCPUs (Intel Xeon).", "Together these used 6.4 vCPU-hours."]}}